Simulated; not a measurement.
{"formula": "Zr(HPO4)2·H2O", "space_group": "P2_1/c", "property": "point defect", "of": {"defect": "Sc on Zr's site"}, "method": {"name": "r²SCAN+rVV10 supercell at one k-point, searched from several starting structures in PBEsol, corrected for its size, and set against HSE06's band edges", "program": "VASP 6.6.1, with our DFT code for the band edges and the permittivity, and pydefect 0.10.1 for the correction", "known_error": "Twenty-four acceptors' levels were 0.26 eV from measured ones on average, and mostly too deep; formation energies were 0.5 eV off for Schottky and Frenkel pairs, nearly all in halides, and a like calculation of neutral oxygen vacancies was 0.8 eV off."}, "notes": ["Charges from +1 to −1 were calculated, in a supercell of 128 atoms whose images lie 10.3 Å apart. There, at one mean-value k-point, away from Γ, VASP relaxed ten defect structures with PBEsol, and then, with r²SCAN+rVV10, the best at each charge that the defect held. A relaxation stops, often at its first step in the second functional, once it is predicted to gain under 4 meV more in the first or 8 meV in the second, and that gain is counted. One that runs out of steps may have up to 50 meV left. The size correction (after Kumagai and Oba) uses a static permittivity of 5.5 to 8.4 by axis.", "Only the nearest neighbours are listed, so longer bonds may be left out.", "The remaining notes are on the crystal's structure and ground state.", "The gap in r²SCAN+rVV10 is typically 20 to 30% too narrow, by our tests."], "caution": "Some of these results are doubtful; see the notes after them.", "values": {"stable_charges": null, "transition_levels": null, "formation_energy_with_fermi_level_at_valence_band_top_eV": null, "formation_energy_with_fermi_level_in_mid_gap_eV": null}, "structure": {"cell": {"a": 8.9, "b": 5.168, "c": 16.02, "beta": 111.43}, "sites": [["Zr", "4e", 0.24, 0.2455, 0.487], ["H", "4e", 0.1635, 0.0747, 0.2412], ["H", "4e", 0.2012, 0.6153, 0.2521], ["H", "4e", 0.3114, 0.7207, 0.831], ["H", "4e", 0.4251, 0.7374, 0.7307], ["P", "4e", -0.0044, 0.7452, 0.3827], ["P", "4e", 0.4718, 0.7393, 0.6067], ["O", "4e", 0.0504, 0.0251, 0.4017], ["O", "4e", 0.1025, 0.238, 0.2211], ["O", "4e", 0.1149, 0.1637, 0.0686], ["O", "4e", 0.1405, 0.5631, 0.406], ["O", "4e", 0.2642, 0.7258, 0.766], ["O", "4e", 0.3274, 0.5835, 0.0625], ["O", "4e", 0.3785, 0.1633, 0.4091], ["O", "4e", 0.4324, 0.038, 0.0723], ["O", "4e", 0.482, 0.2466, 0.7896]], "relaxed_in": "r²SCAN+rVV10", "starting_structure": "a calculated one from the Materials Project"}, "ground_state": {"method": "r²SCAN+rVV10", "program": "our DFT code", "energy_above_hull_meV_per_atom": 0, "magnetic_order": "none"}, "notes_on_the_results": {"notes": ["The perfect crystal gains by a distortion that a defect or a carrier set off in another calculation, so it is probably unstable at 0 K, and these numbers are for the undistorted form.", "The band edges are HSE06's, by our DFT code, 6.8 eV apart. Aligned by the mean electrostatic potential, HSE06's valence-band top lies 0.84 eV below r²SCAN+rVV10's, and its conduction-band bottom 0.43 eV above r²SCAN+rVV10's, whose gap is 5.56 eV with the supercell's settings. Unless it is said below, a deep level stays put while those edges move, so its depth changes by that edge's shift.", "The defect's levels aren't settled, since at a charge of +1 the whole cell rearranged. Started from the same rearrangement, the perfect supercell gains nothing that matters in PBEsol, so the rearrangement is the defect's own, and reaches too far for this cell.", "The study goes on without counting those runs of the defect, so none of the numbers below is settled. As the Fermi level rises through the gap, the defect's charge goes from 0 to −1. (0/−1) lies 1.99 eV above the valence-band top and 4.84 eV below the conduction-band bottom: its hole traps itself on a single O (one with 1 P and 1 Sc neighbours). That comes from the closed shell's own orbital, counted from the band edge, which avoids the self-interaction that spreads such a carrier. This level moves with that edge, so HSE06's shift is no part of its depth.", "At a charge of −1, it has 6 O at 2.06 to 2.13 Å, where Zr had 6 O at 2.06 to 2.09 Å. At a charge of 0 the defect has the trapped hole. 77% of its orbital is on one O, with 10% on another O nearby. The first O's bond to P, of 1.50 Å, lengthens by 0.09 Å, and its bond to Sc, of 2.06 Å, lengthens by 0.30 Å.", "Formation energy, not settled: 0.13 eV with the Fermi level in mid-gap (1.55 eV at the valence-band top and −3.29 eV at the conduction-band bottom), under the conditions of growth that favour the defect most, with chemical potentials, counted from the elements at 0 K, of −9.29 eV for Sc and −10.04 eV for Zr, in equilibrium with O₂ gas at 1000 K and 1 bar, solid (H₃PO₄)₂·H₂O from the Materials Project and solid ScPO₄ from the Materials Project. Where the energy is below zero, the defect would form until it had moved the Fermi level.", "At a charge of 0 the defect can capture an electron from the conduction-band bottom, which frees 4.84 eV. Its luminescence isn't settled, since its levels aren't, so these numbers are only for information. The atoms then move, by 3.0 amu^½ Å in mass-weighted distance, and give 1.61 eV to phonons, so the emission peaks at 3.23 eV. Of that relaxation, 0.37 eV is the correction for the cell's size, mostly for the ions' polarisation beyond it. The motion and its forces are only those within the cell. By the forces that set off that motion, the phonons' mean energy is 94 meV, and so the Huang–Rhys factor is 17. That makes the band 0.92 eV wide at half its height in the cold, and 0.94 eV at 300 K. The two states' parabolas cross 1.6 eV up, which is the classical barrier to capture without light. Any error in HSE06's gap passes into these energies.", "At a charge of +1 at least one starting structure didn't settle, or rearranged the whole cell, and is left out. Where Sc has a partly filled d or f shell, its levels are less sure, since r²SCAN misplaces such a shell.", "These further numbers aren't settled. A state at a charge of +1 isn't counted, since the whole cell rearranged. If it is counted, then by r²SCAN+rVV10's own states, at +1, 0 and −1, without the trapped one, (+1/0) lies 0.36 eV above the valence-band top. A carrier in a wide orbital is counted from its band edge there, and moves with it from r²SCAN to HSE06. The energy of so spread a hole depends on the cell. At its one k-point, the perfect crystal's highest filled level lies 0.04 eV below the valence-band top.", "The remaining notes are on the crystal's structure and ground state.", "Learned potentials relaxed some other structures of this formula and put them higher, and DFT didn't calculate them, so one may still be lower."]}, "run_times": {"this_property": ["Our DFT code, r²SCAN single point, 2 runs (64 atoms): 8 s (18 k-points) and 14 s (60 k-points) on 16 vCPUs (AMD EPYC).", "Our DFT code, r²SCAN single point with band energies, 3 runs (64 atoms): from 18 s (32 k-points, bands at 4 k-points) to 28 s (18 k-points, bands at 43 k-points) on 16 vCPUs, summing to 67 s.", "Our DFT code, HSE06 single point with band energies (64 atoms, 8 k-points, bands at 1 k-point): 7.8 min on 16 vCPUs (Intel Xeon).", "Our DFT code, r²SCAN DFPT Γ-point phonons, permittivity and Born charges with their ground state (64 atoms, 18 k-points, further k-points of its own for the field's response): 2.4 min on 16 vCPUs (AMD EPYC).", "pydefect, finite-size charge corrections, 19 runs: 2 to 4 s each on 4 vCPUs (AMD EPYC), summing to 52 s.", "Its runs, timed or not, include those on the perfect crystal, and any on an element, but not those behind its hull of competing phases."]}}